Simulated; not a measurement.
{"formula": "Pd2RhGe", "space_group": "Fmmm", "property": "relaxed structure and formation energy", "method": {"name": "r²SCAN", "program": "dft", "known_error": "On alloys and other crystals with few anions or none in our tests, it missed measured formation enthalpies by 0.05 eV per atom and volumes by 1.5% on average. Its competing phases and elements may have used any of our builds. Put on one zero, their energies agreed within 0.13 meV per atom in nine of ten, but about one magnetic run in fifty ended in another state."}, "notes": ["A learned potential took the relaxation's first steps, and DFT finished it. No distortion of lower symmetry was looked for, except any that an order of spins or orbitals brings, so the crystal may be unstable against one.", "The hull is built from a list of measured and predicted phases of these elements, in the same method. Most of those were relaxed by a learned potential and then loosely by DFT, which in a few left the potential's cell as it was.", "In our tests the cohesive energies of 22 transition metals missed by 0.4 eV per atom on average, and a compound carries its elements' errors in proportion.", "The states at the Fermi level are averaged over about 0.1 eV.", "A label such as Pd1 counts that element's sites, in the structure's order.", "The formation energy is relative to fcc Pd (ferromagnetic in r²SCAN, unlike the real metal; the moments lower that metal by about 10 meV per Pd atom), fcc Rh and diamond Ge.", "Our list of phases has no other structure of this formula, so none was compared."], "values": {"formation_energy_eV_per_atom": -0.34, "energy_above_hull_meV_per_atom": 71, "cohesive_energy_eV_per_atom": 4.72, "band_gap_eV": 0.0, "states_at_fermi_level_per_eV_per_atom": 0.6, "unenhanced_sommerfeld_coefficient_mJ_per_K2_per_mol_of_atoms": 1.41, "density_g_per_cm3": 11.06, "volume_Å3_per_atom": 14.58, "magnetic_order": "none", "dimensions_of_bonding": 3, "is_polar": false, "nearest_neighbours_Å": {"Rh–Ge": 2.43, "Pd–Ge": 2.49}, "neighbours": {"Pd1": "4 Ge at 2.69 Å, 4 Pd at 2.79 Å and 4 Rh at 2.83 Å [distorted cuboctahedron]", "Pd2": "4 Ge (2 at 2.49 and 2 at 3.14 Å), 4 Rh (2 at 2.77 and 2 at 2.79 Å) and 5 Pd (4 at 2.79 and 1 at 2.91 Å)", "Rh": "4 Ge (2 at 2.43 and 2 at 3.10 Å, the nearest two 110° apart), 8 Pd (2 at 2.77, 2 at 2.79 and 4 at 2.83 Å) and 1 Rh at 2.77 Å", "Ge": "4 Rh (2 at 2.43 and 2 at 3.10 Å) and 8 Pd (2 at 2.49, 4 at 2.69 and 2 at 3.14 Å) [distorted cuboctahedron]"}, "shortest_distances_of_other_pairs_Å": {"Ge–Ge": 3.74}, "lowest_mixture_of_other_formulas": [{"formula": "Pd3Ge", "space_group": "Pnma", "share_of_atoms": 0.5, "formation_energy_eV_per_atom": -0.439, "structure_is_by_analogy": true}, {"formula": "RhPdGe", "space_group": "Pnma", "share_of_atoms": 0.375, "formation_energy_eV_per_atom": -0.512, "structure_is_by_analogy": true}, {"formula": "Rh", "share_of_atoms": 0.125}], "energy_above_that_mixture_meV_per_atom": 71}, "structure": {"cell": {"a": 7.479, "b": 7.762, "c": 8.039}, "sites": [["Pd", "8f", 0.25, 0.25, 0.25], ["Pd", "8h", 0, 0.1874, 0], ["Rh", "8g", 0.3145, 0, 0], ["Ge", "8i", 0, 0, 0.2519]], "relaxed_in": "r²SCAN", "before_relaxation": {"source": "a calculated one from the Alexandria database", "space_group": "Fmmm", "cell": {"a": 7.531, "b": 7.817, "c": 8.138}, "sites": [["Pd", "8f", 0.25, 0.25, 0.25], ["Pd", "8h", 0, 0.1888, 0], ["Rh", "8g", 0.3141, 0, 0], ["Ge", "8i", 0, 0, 0.2509]]}}, "notes_on_the_results": {"notes": ["No lower state came from starting with parallel or opposed spins. The first, coarse run had moments, which died in the relaxation."]}, "run_times": {"relaxation_and_ground_state": ["The learned potential PET-MAD, first guess at the structure, which DFT may not use (8 atoms): 13 s on 4 vCPUs (Intel Xeon).", "r²SCAN single point, 10 runs (8 atoms): from 10 s (7×7×7 k-mesh, light settings) to 29 s (7×7×7 k-mesh, spin-polarised, light settings) on 4 vCPUs (AMD EPYC), summing to 2.8 min.", "r²SCAN single point, 4 runs (16 atoms, 150 k-points, spin-polarised, light settings): 13 to 14 s each on 16 vCPUs (AMD EPYC), summing to 55 s.", "r²SCAN relaxation, 2 runs (8 atoms, 7×7×7 k-mesh, spin-polarised, 6 steps): 14 to 15 s each on 16 vCPUs (AMD EPYC).", "r²SCAN single point with band energies (8 atoms, 384 k-points, bands at 280 k-points): 13 s on 16 vCPUs (AMD EPYC).", "Together these used 38 vCPU-minutes."]}}